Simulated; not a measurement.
{"formula": "BaDyCo4O7", "space_group": "Cmc2_1", "property": "orbital make-up of the electronic states", "method": {"name": "r²SCAN+U (U = 2.3 eV on Co), with Löwdin's projections of the states", "program": "our DFT code", "known_error": "In our tests on eleven compounds of Cr to Ni, VASP's U, which acts on other orbitals than our DFT code's, gave the d states 1 to 9 points more of the valence edge, in one made the lowest empty state another band's, and moved the d states' centre up by up to 0.4 eV and the anion's p down by up to 0.6 in the five where those were compared, while another choice of orbitals often changes a share by 10 to 60% of itself."}, "notes": ["Our DFT code projects the states on free atoms' orbitals, made orthogonal by Löwdin's method, and our own script averages over energy, so counts and shares are approximate.", "A shell's centre is the mean energy of the middle 80% of its filled states, over all its element's atoms, and its marks are the means around their 10% and 90% points. Its count includes its share of the bonds, so a formally empty shell has one too.", "What a shell has below the lowest energy that is counted, as in the 2s bands of N, O and F, is left out, so its count can be short.", "Energies are from the valence-band top, and states are counted down to −12 eV, or −17 for Ba 5p. A shell may have gaps between its marks, so its centre is a mean and needn't be a level. Weight in a distant band can pull a mark far out, and the centre too.", "The U lowers the filled states of the shell that it acts on and raises the empty ones, so these figures depend on its size.", "The shares of the highest filled and the lowest empty state are means over any states that are degenerate with them. Those within 0.3 eV can differ, since a flatter band nearby can outweigh that state.", "The rest of the states lies in shells that aren't named, such as most elements' outer s, or in no orbital, as between the atoms. Most metals' empty p shells aren't projected on, so their neighbours' counts and shares take in part of that weight.", "The empty d shell of Ba is projected on for the shares, and not for the counts.", "The d shells of Ba and Dy are wide enough to take in part of the neighbours' states, so their weight in the filled states can be too high.", "These states are calculated without spin–orbit coupling, which would split Ba 5p.", "The remaining notes are on the crystal's structure and ground state.", "Dy is calculated as trivalent, with its 4f electrons held in the core, so their moment and levels are left out. Its PAW file is pslibrary's, regenerated with an added f projector that was set by agreement with VASP.", "In our tests on oxides, the gap in r²SCAN with a U missed measured ones by 0.5 eV on average, and was about as often too wide as too narrow.", "r²SCAN+U can choose the wrong magnetic order, or give one to a crystal that really has none.", "With a U, an order of the d orbitals can distort a crystal far more than it really does."], "caution": "The crystal's structure or ground state is in some doubt; see the notes after the results.", "structure": {"cell": {"a": 6.335, "b": 10.941, "c": 10.29}, "sites": [["Ba", "4a", 0, 0.1832, 0], ["Dy", "4a", 0, 0.1533, 0.3688], ["Co", "4a", 0, 0.3411, 0.6764], ["Co", "4a", 0, 0.4984, 0.4388], ["Co", "8b", 0.2458, 0.098, 0.6917], ["O", "4a", 0, 0.0327, 0.7812], ["O", "4a", 0, 0.3352, 0.4851], ["O", "4a", 0, 0.4923, 0.2556], ["O", "8b", 0.2299, 0.4118, 0.0014], ["O", "8b", 0.235, 0.2286, 0.2298]], "relaxed_in": "r²SCAN+U (U = 2.3 eV on Co)", "starting_structure": "a calculated one from the Materials Project"}, "values": {"filled_shells": {"Ba 5p": {"electrons_per_atom": 5.9, "centre_eV": -12.2, "lower_mark_eV": -12.3, "upper_mark_eV": -12.0}, "Dy 5d": {"electrons_per_atom": 1.2, "centre_eV": -3.59, "lower_mark_eV": -5.4, "upper_mark_eV": -1.2}, "Co 3d": {"electrons_per_atom": 7.1, "centre_eV": -3.17, "lower_mark_eV": -6.2, "upper_mark_eV": -0.4}, "O 2p": {"electrons_per_atom": 5.2, "centre_eV": -3.23, "lower_mark_eV": -5.4, "upper_mark_eV": -0.9}}, "shares_within_0.3_eV_of_the_valence_band_top_percent": {"Co 3d": 60, "O 2p": 37, "Dy 5d": 1, "the rest": 2}, "shares_within_0.3_eV_of_the_conduction_band_bottom_percent": {"Co 3d": 77, "O 2p": 19, "Dy 5d": 1, "the rest": 2}, "shares_of_the_highest_filled_state_percent": {"O 2p": 49, "Co 3d": 48, "the rest": 2}, "shares_of_the_lowest_empty_state_percent": {"Co 3d": 79, "O 2p": 17, "Dy 5d": 1, "the rest": 3}}, "ground_state": {"method": "r²SCAN+U", "program": "our DFT code", "energy_above_hull_meV_per_atom": 11, "magnetic_order_without_4f_moments": "antiferromagnetic"}, "notes_on_the_results": {"notes": ["The highest energy at which Ba 5p holds most of the states is −11.99 eV, and the next band begins 4.85 eV above that.", "The remaining notes are on the crystal's structure and ground state.", "The crystal's relaxation began in space group P6_3mc with 26 atoms in the primitive cell, and didn't keep that symmetry.", "The electrons with a U may settle in several states, and this is the lowest that a search found in this cell."]}, "run_times": {"this_property": ["Our DFT code, r²SCAN+U single point with density of states, 2 runs (52 atoms, 36 k-points, 270-point k-mesh for the density of states, spin-polarised): 8.7 to 9.2 min each on 16 vCPUs (AMD EPYC).", "Of these, the runs added for the analysis of the shells (methods run: r²SCAN+U) used 2.3 vCPU-hours.", "Of these, the runs added for the analysis of the band edges (methods run: r²SCAN+U) used 2.4 vCPU-hours.", "A calculation may also rest on runs that weren't added for it."]}}